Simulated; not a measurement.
{"formula": "KCdCl3", "space_group": "Pnma", "property": "band gap under pressure", "method": {"name": "r²SCAN+rVV10, from cells of slightly less and more volume with the shape and atoms relaxed, at 0 K", "program": "dft", "known_error": "In our tests of r²SCAN on nine mostly stiff crystals without moments, the gap's dE/d ln V was on average 1.0 eV from the measured one and its dE/dP 7 meV per GPa, though a soft crystal's error per GPa can be many times that."}, "notes": ["The remaining notes are on the crystal's structure and ground state.", "The gap of a halide in r²SCAN+rVV10 is typically 25 to 35% too narrow, by our tests."], "values": {"gap_slope_with_pressure_meV_per_GPa": 38.9, "gap_slope_with_log_volume_eV": -1.05, "least_direct_gap_slope_with_log_volume_eV": -1.45, "hydrostatic_bulk_modulus_GPa": 26.9}, "structure": {"cell": {"a": 8.687, "b": 3.985, "c": 14.473}, "sites": [["K", "4c", 0.0766, 0.25, 0.1771], ["Cd", "4c", 0.3282, 0.25, 0.9441], ["Cl", "4c", 0.2034, 0.25, 0.7873], ["Cl", "4c", 0.3372, 0.25, 0.5104], ["Cl", "4c", 0.4776, 0.25, 0.1043]], "relaxed_in": "r²SCAN+rVV10", "starting_structure": "a calculated one from the Materials Project"}, "ground_state": {"method": "r²SCAN+rVV10", "program": "dft", "energy_above_hull_meV_per_atom": 0, "band_gap_eV": 4.28, "magnetic_order": "none"}, "notes_on_the_results": {"notes": ["With 2% less and more volume (steps of 0.02 in ln V), and the shape and atoms relaxed, the pressure changes by +0.57 and −0.50 GPa, which is a bulk modulus of 26.9 GPa. Each 1% of volume changes a by 0.52%, b by 0.19% and c by 0.29%.", "The r²SCAN+rVV10 gap changes by +22 meV when squeezed and by −20 meV when stretched, so dE/d ln V is −1.05 eV and dE/dP is 38.9 meV per GPa.", "The least direct gap changes by +31 meV when squeezed and by −27 meV when stretched, so its dE/d ln V is −1.45 eV and its dE/dP is 53.8 meV per GPa."]}, "run_times": {"this_property": ["r²SCAN+rVV10 relaxation in a fixed cell, 6 runs (20 atoms, 84 k-points): from 15 s (3 steps) to 34 s (2 steps) on 16 vCPUs, summing to 2.3 min.", "r²SCAN+rVV10 single point with band energies, 3 runs (20 atoms, 20 k-points): from 12 s (bands at 48 k-points) to 14 s (bands at 46 k-points) on 16 vCPUs (AMD EPYC), summing to 38 s.", "Together these used 46 vCPU-minutes."]}}